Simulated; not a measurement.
{"formula": "LiMo3O4(PO4)3", "space_group": "P-1", "property": "band gap and magnetic moments under pressure", "method": {"name": "r²SCAN+U (U = 2.7 eV on Mo), from cells of slightly less and more volume with the shape and atoms relaxed, at 0 K", "program": "dft", "known_error": "In our tests of r²SCAN on nine mostly stiff crystals without moments, the gap's dE/d ln V was on average 1.0 eV from the measured one and its dE/dP 7 meV per GPa, though a soft crystal's error per GPa can be many times that, and those tests say nothing of a magnet's slopes."}, "notes": ["The remaining notes are on the crystal's structure and ground state.", "The gap in r²SCAN+U may be too narrow, but a U on Mo or W can also open a gap in a crystal that is really a metal.", "r²SCAN+U can choose the wrong magnetic order, or give one to a crystal that really has none.", "A U can give moments to a compound with one d electron that really has none, as it does the metal SrVO₃, and VO₂, whose ions really pair."], "caution": "Some of these results are doubtful; see the notes after them.", "structure": {"cell": {"a": 6.382, "b": 7.738, "c": 12.541, "alpha": 79.67, "beta": 77.46, "gamma": 81.34}, "sites": [["Li", "2i", 0.0844, 0.3423, 0.3224], ["Mo", "2i", 0.0923, 0.2597, 0.8376], ["Mo", "2i", 0.2949, 0.7899, 0.4702], ["Mo", "2i", 0.4627, 0.8068, 0.8463], ["P", "2i", 0.0587, 0.1539, 0.1112], ["P", "2i", 0.1901, 0.161, 0.5704], ["P", "2i", 0.446, 0.5131, 0.6871], ["O", "2i", 0.0264, 0.2453, 0.4956], ["O", "2i", 0.0682, 0.9558, 0.1107], ["O", "2i", 0.0968, 0.5671, 0.1721], ["O", "2i", 0.1133, 0.2145, 0.6845], ["O", "2i", 0.1245, 0.2512, 0.9945], ["O", "2i", 0.1661, 0.7676, 0.8328], ["O", "2i", 0.2141, 0.9593, 0.5851], ["O", "2i", 0.2168, 0.1881, 0.1816], ["O", "2i", 0.2676, 0.6005, 0.6245], ["O", "2i", 0.3034, 0.9574, 0.3656], ["O", "2i", 0.3525, 0.3893, 0.7909], ["O", "2i", 0.3628, 0.5845, 0.3843], ["O", "2i", 0.3748, 0.0293, 0.8437], ["O", "2i", 0.4003, 0.2356, 0.512], ["O", "2i", 0.4357, 0.7163, 0.9788], ["O", "2i", 0.449, 0.3457, 0.2727]], "relaxed_in": "r²SCAN+U (U = 2.7 eV on Mo)", "starting_structure": "a measured one from the Crystallography Open Database"}, "values": {"gap_slope_with_pressure_meV_per_GPa": null, "gap_slope_with_log_volume_eV": null, "least_direct_gap_slope_with_log_volume_eV": null, "log_moment_slope_with_log_volume": 0.14, "hydrostatic_bulk_modulus_GPa": 53.6}, "ground_state": {"method": "r²SCAN+U", "program": "dft", "energy_above_hull_meV_per_atom": 15, "band_gap_eV": 1.74, "magnetic_order": "ferrimagnetic"}, "notes_on_the_results": {"notes": ["With 2% less and more volume (steps of 0.02 in ln V), and the shape and atoms relaxed, in the same magnetic order, the pressure changes by +1.12 and −1.02 GPa, which is a bulk modulus of 53.6 GPa. Each 1% of volume changes a by 0.18%, b by 0.50% and c by 0.25%, and the angles too.", "The r²SCAN+U gap changes by +33 meV when squeezed and by −19 meV when stretched. Those make no single slope. The squeezed side alone gives a dE/d ln V of −1.67 eV and the stretched side −0.95, and neither counts as a result.", "The least direct gap changes by +54 meV when squeezed and by −44 meV when stretched. Those make no single slope. The squeezed side alone gives a dE/d ln V of −2.68 eV and the stretched side −2.18, and neither counts as a result.", "The integral of the spin density's size, which is 0.11 μB per atom, changes by −0.27% when squeezed and by +0.28% when stretched, so d ln m/d ln V is 0.14.", "The remaining notes are on the crystal's structure and ground state.", "Its opposed Mo moments are equal, as in an antiferromagnet, and it counts as ferrimagnetic only because no symmetry relates their sites."]}, "run_times": {"this_property": ["r²SCAN+U relaxation in a fixed cell, 11 runs (46 atoms, 80 k-points, spin-polarised): from 3.0 min (8 steps) to 6.4 min (10 steps) on 16 vCPUs (AMD EPYC), summing to 54 min.", "r²SCAN+U single point with band energies, 3 runs (46 atoms, 80 k-points, spin-polarised): from 73 s (bands at 42 k-points) to 1.7 min (bands at 62 k-points) on 16 vCPUs (AMD EPYC), summing to 4.4 min.", "Together these used 16 vCPU-hours."]}}